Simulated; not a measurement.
{"formula": "OsCl3", "space_group": "R-3m", "property": "relaxed structure and formation energy", "method": {"name": "r²SCAN+rVV10", "program": "dft", "known_error": "On layered crystals in our tests, it missed measured formation enthalpies by 0.08 eV per atom and volumes by 1.9% on average. Its competing phases and elements may have used any of our builds. Put on one zero, their energies agreed within 0.13 meV per atom in nine of ten, but about one magnetic run in fifty ended in another state."}, "notes": ["A learned potential took the relaxation's first steps, and DFT finished it. No distortion of lower symmetry was looked for, except any that an order of spins or orbitals brings, so the crystal may be unstable against one.", "The values with spin–orbit coupling rest on a further run, with no atom moved and the spins started along c. All the others leave it out.", "The hull is built from a list of measured and predicted phases of these elements, in the same method. Most of those were relaxed by a learned potential and then loosely by DFT, which in a few left the potential's cell as it was.", "In our tests the cohesive energies of 22 transition metals missed by 0.4 eV per atom on average, and a compound carries its elements' errors in proportion.", "A label such as Cl1 counts that element's sites, in the structure's order.", "The formation energy is relative to hcp Os and Cl₂ molecules.", "Without a U, the gap in r²SCAN+rVV10 of a compound with moments on an open d shell can be several times too narrow.", "The magnetic orders were compared without spin–orbit coupling, which is strong on Os, and can change which is lowest.", "r²SCAN+rVV10 can choose the wrong magnetic order, or give one to a crystal that really has none."], "caution": "Some of these results are doubtful; see the notes after them.", "structure": {"cell": {"a": 9.992, "c": 20.4}, "sites": [["Os", "18h", 0.0838, 0.9162, 0.2724], ["Cl", "18h", 0.1067, 0.8933, 0.1631], ["Cl", "18h", 0.1063, 0.8937, 0.389], ["Cl", "18h", 0.1566, 0.8434, 0.7261]], "relaxed_in": "r²SCAN+rVV10", "before_relaxation": {"source": "a guess, made by putting other elements into another crystal's structure, and relaxing or resizing it with learned potentials", "space_group": "R-3m", "cell": {"a": 10.009, "c": 21.699}, "sites": [["Os", "18h", 0.0833, 0.9167, 0.2751], ["Cl", "18h", 0.1041, 0.8959, 0.1728], ["Cl", "18h", 0.1062, 0.8938, 0.3847], ["Cl", "18h", 0.1577, 0.8423, 0.7237]]}}, "values": {"formation_energy_eV_per_atom": -0.595, "energy_above_hull_meV_per_atom": 39, "cohesive_energy_eV_per_atom": 3.73, "band_gap_eV": 0.37, "gap_is_direct": false, "least_direct_gap_eV": 0.42, "density_g_per_cm3": 5.03, "volume_Å3_per_atom": 24.5, "magnetic_order": "antiferromagnetic", "kind_of_order_is_decided_in_this_method": false, "net_moment_μB_per_formula_unit": 0.0, "formation_energy_with_spin_orbit_eV_per_atom": -0.602, "band_gap_with_spin_orbit_eV": 0.28, "dimensions_of_bonding": 2, "is_polar": false, "nearest_neighbours_Å": {"Os–Cl": 2.26}, "neighbours": {"Os": "5 Cl at 2.26 to 2.48 Å and 2 Os at 2.51 Å", "Cl1": "1 Os at 2.26 Å", "Cl2": "2 Os at 2.41 and 2.48 Å (102° apart)", "Cl3": "2 Os at 2.35 Å (65° apart)"}, "lowest_mixture_of_other_formulas": [{"formula": "OsCl4", "space_group": "Cmmm", "share_of_atoms": 0.938, "formation_energy_eV_per_atom": -0.676, "structure_is_from": "the Materials Project"}, {"formula": "Os", "share_of_atoms": 0.062}], "energy_above_that_mixture_meV_per_atom": 39}, "measured": ["Measured on OsCl3 (phase not stated): density 5.3 g/cm³.", "Measured on OsCl3 (phase not stated): formation enthalpy -0.493 eV/atom (298 K).", "Measured on OsCl3 (phase not stated): formation enthalpy -45.5 kcal/mol (298 K).", "Measured on OsCl3 (phase not stated): formation enthalpy -190.4 kJ/mol (298 K)."], "notes_on_the_results": {"notes": ["Through its 5 Cl, Os shares an edge with 1 Os, and corners with 2 Os (Os–Cl–Os 65°).", "The strongest bonds, judged by their lengths, form layers, and the shortest contact between those is Cl–Cl at 3.40 Å.", "Another structure of this formula, one built by analogy in space group P6_3/mcm, lies 26 meV per atom above the crystal.", "The magnetic order is undecided, since the lowest states are too close to rank with confidence.", "The gap depends on the order: in r²SCAN+rVV10 and on the same k-points, another state, with a net moment of 0.3 μB per formula unit, has a gap that is 0.08 eV narrower.", "In its magnetic order, a distortion shifts atoms by up to 0.02 Å, which is averaged out in the structure that is given. Before that averaging, 1/3 of Os has 5 Cl at 2.27 to 2.46 Å and 2/3 has 5 Cl at 2.26 to 2.49 Å.", "The band gap is indirect, from Γ to the zone-boundary point k = (0, 0, 1.5). The least direct gap lies at a point near k = (0.16, 0.03, 1.12). Here k is in the reciprocal axes of the conventional cell.", "Spin–orbit coupling changes the gap by at most a third, and on average narrows the direct gaps by under a third of the least one, so the bands are taken not to be inverted by it.", "Spin–orbit coupling takes its largest spin moment from 0.56 to 0.31 μB."]}, "run_times": {"relaxation_and_ground_state": ["The learned potential PET-MAD, first guess at the structure, which DFT may not use (24 atoms): 16 s on 4 vCPUs (AMD EPYC).", "r²SCAN+rVV10 single point, 19 runs (spin-polarised): from 14 s (24 atoms, 3×3×3 k-mesh) to 91 s (24 atoms, 96 k-points) on 16 vCPUs (Intel Xeon), summing to 13 min.", "r²SCAN+rVV10 single point (24 atoms, 50 k-points, light settings): 18 s on 4 vCPUs (Intel Xeon).", "r²SCAN+rVV10 relaxation, 17 runs (spin-polarised): from 17 s (24 atoms, 80 k-points, 2 steps) to 2.9 min (24 atoms, 80 k-points, 6 steps) on 16 vCPUs (Intel Xeon), summing to 25 min.", "r²SCAN+rVV10 single point with band energies, 3 runs (24 atoms, spin-polarised): from 39 s (24 k-points, bands at 15 k-points) to 7.3 min (96 k-points, bands at 130 k-points) on 16 vCPUs (Intel Xeon), summing to 11 min.", "r²SCAN+rVV10+SOC single point with band energies, 2 runs (24 atoms, 24 k-points): 57 s (with a search for the band edges over many further k-points) and 73 s (bands at 15 k-points) on 16 vCPUs (Intel Xeon).", "Together these used 14 vCPU-hours."]}}